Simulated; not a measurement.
{"formula": "Ni12CuGa3", "space_group": "P4/mmm", "property": "electric field gradients and quadrupole couplings", "method": {"name": "r²SCAN", "program": "our DFT code", "known_error": "In our tests on 74 crystals, none a known magnet or with a U, 83 quadrupole couplings lay typically 10% from the measured ones, but small ones can be far off, and in four salts with nearly degenerate d orbitals Fe's Mössbauer splittings were mostly 1.6 to 3 times too large."}, "notes": ["The gradients are for atoms at rest. Vzz is the tensor's principal value of largest size. A coupling is the size of eQVzz/h, for the isotope's tabulated quadrupole moment Q (Stone, IAEA, INDC(NDS)-0833, 2021). A site's number counts its element's sites in the structure's order.", "The gradients are those of the magnetic state, whose order, uneven filling of the orbitals or slight distortion can give a site a gradient or an asymmetry that the structure's symmetry forbids. Where it makes a site's atoms differ, the largest is given. An NQR line leaves out the hyperfine field of that order, which would split it.", "The remaining notes are on the crystal's structure and ground state.", "r²SCAN can give a metal moments that are too large, or that the real one lacks, and can choose the wrong order."], "caution": "Some of these results are doubtful; see the notes after them.", "structure": {"cell": {"a": 3.531, "c": 14.101}, "sites": [["Ni", "1a", 0, 0, 0], ["Ni", "1b", 0, 0, 0.5], ["Ni", "2g", 0, 0, 0.2486], ["Ni", "4i", 0, 0.5, 0.1229], ["Ni", "4i", 0, 0.5, 0.3739], ["Cu", "1c", 0.5, 0.5, 0], ["Ga", "1d", 0.5, 0.5, 0.5], ["Ga", "2h", 0.5, 0.5, 0.248]], "relaxed_in": "r²SCAN", "starting_structure": "a calculated one from the Alexandria database"}, "values": {"sites": {"Ni1": {"Vzz_1e21_V_per_m2": 1.3, "asymmetry": 0.0, "isotope": "61Ni", "quadrupole_coupling_size_MHz": 5.08, "highest_NQR_line_MHz": 2.54}, "Ni2": {"Vzz_1e21_V_per_m2": -1.93, "asymmetry": 0.0, "isotope": "61Ni", "quadrupole_coupling_size_MHz": 7.58, "highest_NQR_line_MHz": 3.79}, "Ni3": {"Vzz_1e21_V_per_m2": -1.55, "asymmetry": 0.0, "isotope": "61Ni", "quadrupole_coupling_size_MHz": 6.06, "highest_NQR_line_MHz": 3.03}, "Ni4": {"Vzz_1e21_V_per_m2": -0.33, "asymmetry": 0.11, "isotope": "61Ni", "quadrupole_coupling_size_MHz": 1.3, "highest_NQR_line_MHz": 0.649}, "Ni5": {"Vzz_1e21_V_per_m2": -1.81, "asymmetry": 0.18, "isotope": "61Ni", "quadrupole_coupling_size_MHz": 7.07, "highest_NQR_line_MHz": 3.55}, "Cu": {"Vzz_1e21_V_per_m2": -0.19, "asymmetry": 0.0, "Vzz_axis": "along c", "isotope": "63Cu", "quadrupole_coupling_size_MHz": 1.02, "highest_NQR_line_MHz": 0.511}, "Ga1": {"Vzz_1e21_V_per_m2": -0.14, "asymmetry": 0.0, "isotope": "69Ga", "quadrupole_coupling_size_MHz": 0.573, "highest_NQR_line_MHz": 0.286}, "Ga2": {"Vzz_1e21_V_per_m2": -0.33, "asymmetry": 0.0, "isotope": "69Ga", "quadrupole_coupling_size_MHz": 1.35, "highest_NQR_line_MHz": 0.674}}}, "ground_state": {"method": "r²SCAN", "program": "our DFT code", "energy_above_hull_meV_per_atom": 20, "magnetic_order": "ferromagnetic"}, "notes_on_the_results": {"notes": ["At Cu, a coarser mesh of k-points changes the gradient by 9%.", "By Löwdin's projections, Cu's d orbitals hold 9.72 electrons, and dxy + dx²−y² − (dxz + dyz)/2 − dz² is −0.01, with z along the axis of Vzz. These counts move charge from anions to cations, so they compare only between sites with like neighbours, and to about 0.03 electron. A positive imbalance makes Vzz more positive, but uneven p orbitals, which aren't counted, often outweigh it.", "The gradient at Ni1, Ni2, Ni3, Ni4 and Ni5 is less sure than the known error says. In our repeats of gradients over 0.3 × 10²¹ V/m² that passed our other checks, our DFT code's and VASP's sizes differed by over a quarter at 17 of 48 sites of Ni and 12 of 44 of Ir, against 4% of all others.", "At Ni1, Ni2, Ni3, Ni4, Ni5, Ga1 and Ga2, a coarser mesh of k-points may change the gradient by up to a quarter, or by 0.04 × 10²¹ V/m² where it is small."]}, "run_times": {"this_property": ["Our DFT code, r²SCAN single point with electric field gradients, 2 runs (16 atoms, spin-polarised): 70 s (484 k-points) and 81 s (1,014 k-points) on 16 vCPUs.", "Our DFT code, r²SCAN single point (16 atoms, 1,176 k-points, spin-polarised): 89 s on 16 vCPUs (AMD EPYC).", "Together these used 64 vCPU-minutes."]}}